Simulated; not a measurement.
{"film": "amorphous Ga–Zn oxide (Ga:Zn = 1:1)", "defect": "an oxygen vacancy", "method": "Plane-wave PAW DFT in VASP 6.6.1, with the potentials In_d, Ga_d_GW, Zn, O and H, at 450 eV, in a periodic amorphous cell of about 72 metal atoms, made self-consistent at the one k-point (¼, ¼, ¼). Each run begins with a rough one in PBEsol, which in a charged cell gives a BRMIX warning, as it starts from neutral atoms. Every run is a single point at a structure that r²SCAN relaxed in our DFT code, in a cell that a learned potential had quenched. A defect's structure is a minimum from a search about one site. It needn't be the lowest there, nor its charge the stable one. The cell has one defect for about 100 O, and a uniform background cancels any charge. Its O are matched to the perfect film's by the least movement, which also names any vacant site, and a distance from the defect is from the nearest of that site and its H. r²SCAN and LAK are meta-GGAs, and HSE06 is a screened hybrid. A quadrupole coupling, as NMR sees it, is C_Q = eQV_zz/h, where V_zz is the largest principal value in size of the electric field gradient at the nucleus, with the atoms at rest and no spin. η is that tensor's asymmetry, from 0 to 1, and near 1 the sign of C_Q means little. Q is 2.85783 for ²H, −25.58 for ¹⁷O, 772 for ¹¹⁵In, 107 for ⁷¹Ga and 122 for ⁶⁷Zn, in mb (Pyykkö, Mol. Phys. 116, 1328, 2018), the last good to 8%. The cores are frozen, so their polarisation is left out. The atoms described are any H, any hydroxyl's O, the nearest metal to any H on metal and, where electrons are trapped, the nearby metal or pair of metals whose spheres gain most s electrons in r²SCAN. Beside an H, those must also match the metals that hold the electrons in our DFT code. If that leaves no O or no metal, the most changed one is added, which is that within 4 Å whose 1s level the defect moves most, up or down. In, Ga and Zn count as bonded to O within 2.65, 2.35 and 2.5 Å, and to H within 2.45, 2.2 and 2.25, and H to O within 1.3.", "film's_making": "The film is modelled by 8 cubic, periodic and stoichiometric cells of 162 atoms, with no surface and no hydrogen of their own. A learned potential cooled each from a melt, at 10 K/ps from 1,900 to 700 K, at no pressure. r²SCAN relaxed the cells to zero pressure, though a cube keeps a shear stress of about 1 GPa, and aged them: it put a vacancy (neutral, and +2) or a proton at each O, or a hydride beside each metal atom, relaxed, undid that and relaxed again, and kept any form that was over 0.04 eV lower with no O–O or metal–metal bond. A wider search can still find lower ones. A sputtered or ALD film isn't made so, and its structure may differ.", "known_errors": "Against PySCF's r²SCAN with all electrons in 11 small molecules, the gradients at In, Ga and Zn were on average 10 to 12% too small with the usual potentials, and 2 to 4% with semicore ones, which free the next s and p shells. With either they were about 4% too small at O, and 3% too large at H. In four cells of amorphous InGaZnO₄, semicore potentials raised In's by 10%, Ga's by 9% and Zn's by 4%. No value here is corrected for that. In five defects' cells with the usual potentials, a cutoff of 600 eV or four k-points moved an element's in r²SCAN by under 1% on average. No larger cell was tried, and no second code has repeated a film.", "lab_check": "Against seven measured couplings of Zn, Ga and O in crystalline oxides and hydroxides, r²SCAN's median miss was 20%, which misses our bar of 15%, LAK's 20% and HSE06's 18%. r²SCAN's were 20 to 26% too small at three Ga, 43% at the one Zn, and up to 17% too large at three O. With semicore potentials, which we tried afterwards, its median miss was 18%. We found none at In or H, or in a film.", "series": "Quadrupole couplings: oxygen vacancies in amorphous Ga–Zn oxide (Ga:Zn = 1:1)", "cell": {"name": "cell 8, site 161", "atoms_with_no_defect": "Ga36 Zn36 O90", "side_Å": 12.65, "film's_density_g/cm³": 5.17}, "charge": "+2", "metals_about_the_vacant_site_in_the_perfect_film": "Ga3", "atoms_within_4_Å_of_the_defect_or_described_below,_by_their_numbers_in_this_cell,_xyz_in_Å": "the vacant site: 0.00 0.00 0.00; O 87: 1.02 0.85 -0.87; Ga 11: 0.20 -0.65 -1.65; Ga 10: 0.44 1.56 0.85; O 93: -1.25 0.88 1.02; O 110: -1.20 -1.64 -0.82; Ga 3: -2.02 -0.74 0.66; O 154: 1.87 1.58 1.99; O 95: -0.46 0.13 -3.15; O 91: 1.43 -1.96 -2.08; O 103: 3.15 -0.67 0.43; O 122: 0.28 3.26 0.14; Zn 39: 0.59 2.74 -1.71; Zn 68: 3.17 0.90 -0.65; Zn 63: 2.74 -2.18 -0.59; O 144: 0.46 -0.18 3.54; Zn 60: -2.77 2.24 0.59; O 141: -2.27 -2.08 1.92; O 76: -3.69 -0.39 0.05; O 140: -2.79 2.05 -1.38; Zn 48: -1.84 1.46 -2.99; Zn 38: 0.59 -2.02 3.21; O 111: 0.04 -3.42 2.01", "about_this_form": ["The perfect film here is a lower form of the cell, to which the search for this defect led.", "The film doesn't go back once this defect is undone, so its changes include a lasting rearrangement."], "nuclei": [{"nucleus": "¹⁷O of atom 110", "is": "the most changed O within 4 Å", "neighbours_(and_how_many_O_each_metal_has)": "Ga at 1.91 Å (4 O), Ga at 1.92 Å (4 O), Ga at 1.98 Å (4 O)", "from_the_defect_Å": 2.19, "in_the_perfect_film": "Ga at 1.86 Å (4 O), Ga at 1.87 Å (4 O), Zn at 1.99 Å (4 O)", "moved_from_there_Å": 0.91, "in_the_perfect_film_in_r²SCAN": {"C_Q_MHz": 5.31, "η": 0.42}, "C_Q_MHz": {"r²SCAN": 6.02, "LAK": 5.62, "HSE06": 6.26}, "η": {"r²SCAN": 0.49, "LAK": 0.52, "HSE06": 0.47}}, {"nucleus": "⁶⁷Zn of atom 39", "is": "the most changed metal within 4 Å", "neighbours": "O at 1.92, 1.95, 2.02 and 2.11 Å; nearest metal Ga at 2.83 Å", "from_the_defect_Å": 3.29, "in_the_perfect_film": "O at 1.92, 1.95, 1.95 and 1.99 Å; nearest metal Ga at 2.94 Å", "moved_from_there_Å": 0.24, "in_the_perfect_film_in_r²SCAN": {"C_Q_MHz": 12.5, "η": 0.65}, "C_Q_MHz": {"r²SCAN": -20.9, "LAK": -21.2, "HSE06": -21.6}, "η": {"r²SCAN": 0.62, "LAK": 0.63, "HSE06": 0.59}}], "other_atoms_within_4_Å": {"columns": "the atom (and its neighbours), its distance from the defect in Å, C_Q in MHz in the perfect film in r²SCAN, the same here in r²SCAN, LAK and HSE06, and η here in r²SCAN", "rows": ["O 87 (Ga2Zn2, was Ga2Zn) 1.59 5.57 -3.14 -2.98 -3.26 0.73", "Ga 11 (4 O) 1.78 -5.6 10.1 10.1 10.5 0.79", "Ga 10 (4 O) 1.83 -19.4 21.1 21.2 22.0 0.69", "O 93 (Ga2Zn) 1.84 4.53 5.86 5.52 6.03 0.71", "Ga 3 (4 O) 2.25 12.2 15.2 15.2 15.8 0.60", "O 154 (Ga2Zn) 3.15 5.49 5.39 5.07 5.56 0.94", "O 95 (Ga2Zn) 3.18 5.63 5.25 4.84 5.44 0.40", "O 91 (GaZn3) 3.20 -2.87 -2.36 -2.24 -2.48 0.52", "O 103 (GaZn2) 3.25 4.31 5.41 5.04 5.59 0.31", "O 122 (GaZn2) 3.27 5.42 4.37 4.12 4.54 0.23", "Zn 68 (4 O) 3.36 23.2 21.1 21.6 21.7 0.72", "Zn 63 (4 O) 3.55 25.0 21.5 21.7 21.9 0.83", "O 144 (GaZn2) 3.57 3.80 4.25 3.98 4.41 0.76", "Zn 60 (4 O) 3.61 -31.2 21.5 21.9 21.7 0.95", "O 141 (Ga3) 3.62 6.24 5.86 5.47 6.06 0.32", "O 76 (Ga2Zn) 3.72 5.39 4.74 4.44 4.93 0.52", "O 140 (Zn4) 3.72 2.38 2.93 2.81 2.96 0.67", "Zn 48 (4 O) 3.80 -16.8 12.4 12.6 12.9 0.71", "Zn 38 (4 O) 3.84 27.6 29.8 30.1 30.2 0.86", "O 111 (Ga2Zn) 3.97 4.93 4.50 4.13 4.72 0.59"]}, "run_times": ["r²SCAN ground state, with core levels and field gradients, in VASP, 2 runs (161 to 162 atoms): 462 to 673 s each on 16 vCPUs (AMD EPYC, Intel Xeon).", "LAK ground state, with core levels and field gradients, in VASP (161 atoms): 410 s on 16 vCPUs (Intel Xeon).", "HSE06 ground state, with core levels and field gradients, in VASP (161 atoms): 3,043 s on 16 vCPUs (AMD EPYC)."]}